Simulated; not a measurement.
{"formula": "CaScP", "space_group": "I4/mmm", "property": "optical response and colour of a metal", "method": {"name": "r²SCAN", "program": "dft", "known_error": "In our tests on 21 metals, its reflectance near 633 nm missed the measured one by 4 percentage points in the median, but by 19 to 28 in copper, TiN and AuAl₂, and in an earlier test by 38 in VN."}, "notes": ["The spectrum is that of independent particles, without local fields or spin–orbit coupling. The free electrons' damping isn't calculated, but taken as 0.1 eV. The transitions between bands are smeared by 0.1 eV, and their lifetimes, which would smooth peaks and dips, are left out.", "A reflectance is a flat surface's at normal incidence, and the colour is that of its mirror reflection in daylight. They and ε are means over polarisations. The film is free-standing and has that mean ε, and the sunlight is AM1.5G. The sphere is far smaller than the wavelength, and a value for a range is a mean over photon energy. The dip is the lowest clear local minimum from 390 to 750 nm, and its place is only rough.", "These are the figures of the magnetic order that is given, and can change much with that order. The plasma energy and colour can be far off if the moments are false.", "The lowest plasmon is taken as the first energy at which ε₁ rises through zero with an ε₂ under 2, or under 5 if that zero is sharp. The strongest peak of energy loss can lie far higher. Over 8 eV ε₁ often grazes zero, so the plasmon can be many eV wide, and another zero could have counted. Its energy hasn't been tested against measurement.", "The remaining notes are on the crystal's structure and ground state.", "r²SCAN can give a metal moments that are too large, or that the real one lacks, and can choose the wrong order."], "caution": "The crystal's structure or ground state is in some doubt; see the notes after the results.", "structure": {"cell": {"a": 4.232, "c": 14.983}, "sites": [["Ca", "4e", 0, 0, 0.1767], ["Sc", "4c", 0, 0.5, 0], ["P", "4e", 0, 0, 0.375]], "relaxed_in": "r²SCAN", "starting_structure": "a calculated one from the Alexandria database"}, "values": {"unscreened_plasma_energy_of_free_electrons_eV": 2.68, "least_unscreened_plasma_energy_over_polarisations_eV": 1.18, "polarisation_of_plasmon_and_onset": "across c", "lowest_plasmon_eV": 14.62, "interband_onset_eV": null, "reflectance_percent": {"450 nm": 35, "550 nm": 23, "633 nm": 24, "650 nm": 24}, "permittivity_at_633_nm": {"ε1": 5.9, "ε2": 4.6}, "dip_in_reflectance": {"wavelength_nm": 570, "reflectance_percent": 21}, "interband_ε2": {"0.5 eV": 12, "0.75 eV": 10, "1 eV": 9.0, "1.25 eV": 6.4, "1.5 eV": 5.9, "2 eV": 4.6, "3 eV": 10, "5 eV": 9.6}, "colour_CIELAB": {"L*": 57, "a*": 3, "b*": -15, "C*": 15}, "sunlight_absorbed_by_an_opaque_piece_percent": 67, "daylight_through_a_10_nm_film_percent": 64, "width_of_hyperbolic_range_eV": 0.31, "absorption_of_a_small_sphere_in_water_um2_per_um3": {"400 to 700 nm": 8.7, "700 to 1350 nm": 11}, "mean_interband_ε2_from_800_to_2500_nm": 8.5}, "ground_state": {"method": "r²SCAN", "program": "dft", "energy_above_hull_meV_per_atom": 55, "magnetic_order": "ferromagnetic", "kind_of_order_is_decided_in_this_method": false}, "notes_on_the_results": {"notes": ["The free electrons' plasma energy is 2.68 eV (3.2 across c and 1.2 along c). The plasmon is given for light polarised across c, where the crystal conducts best. That polarisation's ε₁ first rises through zero at 1.17 eV, but with an ε₂ of 6.5 that is too damped to count as a plasmon. The lowest zero that is sharp, or has little loss, is the plasmon at 14.62 eV.", "Up to 8 eV, the mean ε₂ of the transitions between bands has local peaks of 12 at 0.6 eV, 11 at 3.1 eV, 10 at 3.7 eV and 9.7 at 5.0 eV. For light polarised across c, the ε₂ of the transitions between bands is already over 1 at 0.3 eV, the lowest energy that is looked at, so no onset is given. A clear window, in which it stays under 1 just above the plasmon, is looked for only where the plasmon lies under 5 eV.", "Between 0.5 and 5 eV, a small sphere of it in water absorbs with its most prominent peak at 1.19 eV, where its cross-section for each volume is 12 μm² per μm³ and ε is 0.28 + 6.3i for the polarisation that absorbs most. By 5 eV that cross-section has risen further, to 42. The sphere's plasmon needs ε₁ near −3.5 and a small ε₂.", "From 0.33 eV to 0.64 eV the crystal is hyperbolic: ε₁ is negative for one polarisation and positive for another, and in both larger in size than ε₂. The loss matters least at 0.40 eV, where ε is −41 + 28i across c and 12 + 7.8i along c. Its lower end is set by the positive ε₁, and just beyond it ε is 7.5 + 8.2i along c. Its upper end is set by the negative ε₁, and just beyond it ε is −15 + 15i across c.", "The remaining notes are on the crystal's structure and ground state.", "The magnetic order is undecided, since the lowest states are too close to rank with confidence."]}, "run_times": {"this_property": ["r²SCAN single point with independent-particle optics (6 atoms, 784 k-points, 392-point k-mesh for the optics, 87 bands, k·p interpolation between the k-points, spin-polarised): 97 s on 4 vCPUs (AMD EPYC)."]}}